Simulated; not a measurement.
{"formula": "YO(OH)", "space_group": "P2_1/m", "property": "Bader charges", "method": {"name": "r²SCAN, with Bader's analysis of the density", "program": "our DFT code", "known_error": "In our tests on over 100 crystals, our DFT code's and VASP's mean charges of an element differed by 0.01 e in the median, and by about 0.3 e at most, in perchlorates, where our DFT code's match a calculation with all the electrons."}, "notes": ["Sites are numbered by element in the order of the structure's list, and are given only where an element's atoms differ by 0.05 e or more.", "A Bader charge is not an oxidation state: in a salt it's usually smaller, and in an alloy it also counts how the atoms share the space.", "Our own script averages the atoms' charges, and gives any maximum of the density on a bond between two like atoms of a non-metal or metalloid to those atoms.", "The remaining notes are on the crystal's structure and ground state.", "The gap in r²SCAN is typically 20 to 30% too narrow, by our tests."], "caution": "The crystal's structure or ground state is in some doubt; see the notes after the results.", "structure": {"cell": {"a": 4.302, "b": 3.639, "c": 5.965, "beta": 108.96}, "sites": [["Y", "2e", 0.1681, 0.25, 0.3111], ["O", "2e", 0.734, 0.25, 0.4493], ["O", "2e", 0.7497, 0.25, 0.9381], ["H", "2e", 0.5198, 0.25, 0.9219]], "relaxed_in": "r²SCAN", "starting_structure": "a calculated one from the Materials Project"}, "values": {"mean_charges_e": {"Y": 2.24, "O": -1.4, "H": 0.56}, "charges_of_unlike_sites_e": {"O1": -1.45, "O2": -1.35}, "mean_basin_volumes_Å3": {"Y": 12.4, "O": 14.6, "H": 2.5}}, "ground_state": {"method": "r²SCAN", "program": "our DFT code", "energy_above_hull_meV_per_atom": 0, "magnetic_order": "none"}, "notes_on_the_results": {"notes": ["The remaining notes are on the crystal's structure and ground state.", "Learned potentials relaxed some other structures of this formula and put them higher, and DFT didn't calculate them, so one may still be lower."]}, "run_times": {"this_property": ["Our DFT code, r²SCAN single point with Bader charges (8 atoms, 440 k-points): 10 s on 4 vCPUs (AMD EPYC)."]}}